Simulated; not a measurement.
{"formula": "MgGa2TiO6", "space_group": "R3", "property": "Seebeck coefficient against doping and temperature", "of": {"carriers": "electrons"}, "method": {"name": "Boltzmann equation at a constant relaxation time, on r²SCAN's bands with spin–orbit coupling", "program": "The DFT code and BoltzTraP2 26.3.1", "known_error": "In our only tests with gaps over 1 eV in r²SCAN, on three oxides and TiCoSb, whose gaps reach 2.2 eV, it fell short of all 14 measured coefficients, typically by a third."}, "notes": ["BoltzTraP2 interpolated the bands from 255 k-points that symmetry leaves distinct, and misses further points near the edges by about 1 meV.", "Each mass is that of one parabolic band with as many electrons and the same conductivity or Seebeck coefficient.", "The values without an axis are for grains of all orientations side by side.", "While one sign of carrier conducts, the coefficient depends on how the relaxation time changes with energy, and not on its length. The second set of values has scattering in proportion to the density of states, which in doped crystals missed measurements by more, nearly always falling short, and sometimes had the wrong sign.", "Doping only moves the Fermi level in the static crystal's bands, which is crude at 10²¹ per cm³. Phonon drag and polarons are left out, and whether the crystal can be so doped or so heated isn't calculated.", "The remaining notes are on the crystal's structure and ground state.", "In a wide-gap oxide of Ti, V, Nb, Ta, Mo or W, the gap in r²SCAN is typically 0 to 15% below the measured edge of absorption, by our tests."], "caution": "Some of these results are doubtful; see the notes after them.", "structure": {"cell": {"a": 5.025, "c": 13.615}, "sites": [["Mg", "3a", 0, 0, 0], ["Ga", "3a", 0, 0, 0.2144], ["Ga", "3a", 0, 0, 0.7078], ["Ti", "3a", 0, 0, 0.5004], ["O", "9b", 0.002, 0.315, 0.1079], ["O", "9b", 0.0445, 0.6803, 0.2713]], "relaxed_in": "r²SCAN", "starting_structure": "a calculated one from the Alexandria database"}, "values": {"net_doping_per_cm3": [1e+18, 1e+19, 1e+20, 1e+21], "seebeck_coefficient_microvolt_per_K": {"300 K": [-790, -592, -394, -201], "600 K": [-849, -651, -452, -254], "900 K": [-878, -679, -481, -282]}, "seebeck_coefficient_with_scattering_by_density_of_states_microvolt_per_K": {"300 K": [-735, -536, -339, -153], "600 K": [-817, -619, -421, -225], "900 K": [-857, -658, -460, -262]}, "seebeck_coefficient_by_axis_microvolt_per_K": {"a": {"300 K": [-792, -594, -396, -202], "600 K": [-849, -651, -452, -254], "900 K": [-876, -678, -479, -280]}, "c": {"300 K": [-770, -572, -374, -183], "600 K": [-849, -650, -452, -256], "900 K": [-894, -696, -498, -301]}}, "conductivity_over_relaxation_time_1e18_per_ohm_m_s": {"300 K": [0.0061, 0.061, 0.61, 5.7], "600 K": [0.004, 0.04, 0.4, 3.8], "900 K": [0.0029, 0.029, 0.29, 2.8]}, "conductivity_over_relaxation_time_by_axis_1e18_per_ohm_m_s": {"a": {"300 K": [0.0084, 0.083, 0.83, 7.8], "600 K": [0.0055, 0.055, 0.55, 5.2], "900 K": [0.004, 0.04, 0.39, 3.8]}, "c": {"300 K": [0.0017, 0.017, 0.17, 1.5], "600 K": [0.001, 0.01, 0.1, 0.95], "900 K": [0.00076, 0.0076, 0.076, 0.73]}}, "fermi_level_above_the_conduction_band_bottom_eV": {"300 K": [-0.18, -0.12, -0.06, 0.01], "600 K": [-0.42, -0.3, -0.18, -0.06], "900 K": [-0.67, -0.49, -0.31, -0.13]}, "conductivity_mass_in_electron_masses": {"300 K": [4.6, 4.6, 4.6, 4.9], "600 K": [7.0, 7.0, 7.0, 7.4], "900 K": [9.8, 9.8, 9.8, 10]}, "seebeck_mass_in_electron_masses": {"300 K": [10, 10, 9.9, 9.7], "600 K": [7.9, 7.9, 7.8, 7.6], "900 K": [6.5, 6.5, 6.5, 6.3]}, "highest_power_factor_over_relaxation_time_1e10_W_per_m_K2_s": {"300 K": 23, "600 K": 25, "900 K": 22}, "doping_at_that_power_factor_per_cm3": {"300 K": 1e+21, "600 K": 1e+21, "900 K": 1e+21}, "seebeck_coefficient_at_that_power_factor_microvolt_per_K": {"300 K": -201, "600 K": -254, "900 K": -282}, "gap_of_these_bands_eV": 3.78}, "ground_state": {"method": "r²SCAN", "program": "dft", "energy_above_hull_meV_per_atom": 55, "magnetic_order": "none"}, "notes_on_the_results": {"notes": ["The bands have a gap of 3.78 eV, against a gap of 3.79 eV without spin–orbit coupling.", "Within 0.3 eV of their bottom, the conduction bands have minima at the zone-boundary point k = (0.5, 0, 0.5) (3 valleys), at the zone-boundary point k = (0, 0, 1.5) (one valley, 0.09 eV higher) and at a point near k = (0.34, 0.34, 0) (2 valleys, 0.14 eV higher). Here k is in the reciprocal axes of the conventional cell. Valleys with a barrier of under 15 meV between them count as one.", "The highest power factor is sought among the dopings of 10¹⁷ to 10²¹ per cm³ that give the coefficient the carriers' own sign, and leave the Fermi level within 0.5 eV of the gap. At 300, 600 and 900 K it is still rising at one of those limits."]}, "run_times": {"this_property": ["r²SCAN+SOC single point with band energies, 2 runs (10 atoms, 98 k-points): 6 s (bands at 74 k-points) and 26 s (bands at 221 k-points) on 16 vCPUs.", "BoltzTraP2, band interpolation and Boltzmann transport (10 atoms, 22 bands, 255 irreducible k-points): 8 s on 4 vCPUs (AMD EPYC).", "BoltzTraP2, band interpolation and search for valleys (10 atoms, 22 bands, 255 irreducible k-points): 3 s on 4 vCPUs (AMD EPYC).", "Together these used 9.3 vCPU-minutes."]}}